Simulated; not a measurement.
{"formula": "Cs2NpSnS4", "space_group": "P2/m", "property": "band gap", "method": {"name": "HSE06, without phonons or spin–orbit coupling", "program": "dft", "known_error": "We have no test on such magnets, and in our tests on four magnetic dioxides of actinides HSE06 missed the measured gap by 0.3 eV on average."}, "notes": ["Whether the gap is direct is judged in the zone of the magnetic cell, which is twice as large as the crystal's primitive cell and folds its bands.", "HSE06 with spin–orbit coupling isn't set up here for magnets.", "Spin–orbit coupling, which is left out, splits a partly filled f shell, and may change this gap markedly.", "The remaining notes are on the crystal's structure and ground state.", "A partly filled 5f shell has several states in r²SCAN, and a calculation can end in one that is up to 0.1 eV per atom above the lowest, with another gap and another ranking of the magnetic orders.", "The ground state's moments on neptunium are the spins alone, without the orbital moments that spin–orbit coupling brings. The real moments on neptunium, and their order, may be quite different, or they may vanish.", "r²SCAN puts the filled 5f levels of neptunium too high and the empty ones too low, so the real gap may be much wider than r²SCAN's.", "r²SCAN+rVV10 can choose the wrong magnetic order, or give one to a crystal that really has none."], "structure": {"cell": {"a": 7.315, "b": 4.149, "c": 8.224, "beta": 106.35}, "sites": [["Cs", "1a", 0, 0, 0], ["Cs", "1e", 0.5, 0.5, 0], ["Np", "1f", 0, 0.5, 0.5], ["Sn", "1g", 0.5, 0, 0.5], ["S", "2m", 0.2135, 0, 0.6816], ["S", "2n", 0.2497, 0.5, 0.3173]], "relaxed_in": "r²SCAN+rVV10", "starting_structure": "a calculated one from the Alexandria database"}, "values": {"band_gap_eV": 1.28, "gap_type": "indirect", "least_direct_gap_eV": 1.36, "band_gap_with_spin_orbit_eV": null}, "ground_state": {"method": "r²SCAN+rVV10", "program": "dft", "energy_above_hull_meV_per_atom": 48, "band_gap_eV": 0.59, "band_gap_with_spin_orbit_eV": 0.57, "magnetic_order": "antiferromagnetic"}, "run_times": {"this_property": ["HSE06 single point with band energies, 2 runs (16 atoms, 18 k-points, bands at 7 k-points, spin-polarised): 14 to 15 min each on 16 vCPUs (Intel Xeon).", "PBEsol+U single point, 2 runs (16 atoms, 6 k-points, spin-polarised): 27 to 29 s each on 4 vCPUs (Intel Xeon).", "PBEsol+U search for the lowest filling of the orbitals (16 atoms, 6 k-points, spin-polarised, light settings): 3.0 min on 4 vCPUs (Intel Xeon).", "Together these used 8.1 vCPU-hours."]}}